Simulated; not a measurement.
{"formula": "LaYCoCu", "space_group": "Amm2", "property": "a calculation that gave no result", "of": {"calculation": "the spins' linear response", "settings": {"transition": "Curie", "functional": "r2SCAN"}}, "method": {"name": "the spins' linear response, for the crystal as relaxed in r²SCAN", "program": "dft"}, "notes": ["The remaining notes are on the crystal's structure and ground state.", "r²SCAN puts the magnetic metals Cr, Fe and Co too low in energy beside many of their compounds, so one that has been made can seem unstable, most of all where that element is among its competing phases.", "r²SCAN can give a metal moments that are too large, or that the real one lacks, and can choose the wrong order."], "structure": {"cell": {"a": 4.461, "b": 3.806, "c": 10.642}, "sites": [["La", "2a", 0, 0, 0], ["Y", "2b", 0.5, 0, 0.2762], ["Co", "2b", 0.5, 0, 0.5752], ["Cu", "2a", 0, 0, 0.7101]], "relaxed_in": "r²SCAN", "starting_structure": "a calculated one from the Alexandria database"}, "ground_state": {"method": "r²SCAN", "program": "dft", "energy_above_hull_meV_per_atom": 100, "magnetic_order": "ferromagnetic"}, "notes_on_the_results": {"notes": ["The calculation in r²SCAN gave no ordering temperature. The response couldn't be completed, as happens where a moment dies on the finer mesh or the state is unstable, so there are no values."]}, "run_times": {"this_calculation": ["r²SCAN single point (4 atoms, 160 k-points, spin-polarised, light settings): 11 s on 4 vCPUs (AMD EPYC).", "r²SCAN single point with exchange couplings, stopped by an error (4 atoms, 1,296 k-points, spin-polarised): 2.9 min on 16 vCPUs (AMD EPYC).", "Together these used 48 vCPU-minutes."]}}